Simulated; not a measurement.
{"formula": "TiMo3As4", "space_group": "Pm", "property": "Bader charges", "method": {"name": "r²SCAN, with Bader's analysis of the density", "program": "our DFT code", "known_error": "In our tests on over 100 crystals, our DFT code's and VASP's mean charges of an element differed by 0.01 e in the median, and by about 0.3 e at most, in perchlorates, where our DFT code's match a calculation with all the electrons."}, "notes": ["Sites are numbered by element in the order of the structure's list, and are given only where an element's atoms differ by 0.05 e or more.", "A Bader charge is not an oxidation state: in a salt it's usually smaller, and in an alloy it also counts how the atoms share the space.", "Our own script averages the atoms' charges, and gives any maximum of the density on a bond between two like atoms of a non-metal or metalloid to those atoms.", "Electrons between the atoms, as in an electride, count as an atom's unless the density has a maximum there."], "structure": {"cell": {"a": 6.033, "b": 3.415, "c": 6.399, "beta": 90.41}, "sites": [["Ti", "1a", 0, 0, 0], ["Mo", "1a", 0.4919, 0, 0.1296], ["Mo", "1b", 0.4795, 0.5, 0.4985], ["Mo", "1b", 0.976, 0.5, 0.6321], ["As", "1a", 0.1842, 0, 0.3925], ["As", "1a", 0.6826, 0, 0.745], ["As", "1b", 0.3007, 0.5, 0.8798], ["As", "1b", 0.7909, 0.5, 0.2393]], "relaxed_in": "r²SCAN", "starting_structure": "a calculated one, made by putting other elements into a structure from the Materials Project or the Crystallography Open Database and relaxing it with the learned potential PET-OMat"}, "values": {"mean_charges_e": {"Ti": 1.4, "Mo": 0.66, "As": -0.85}, "charges_of_unlike_sites_e": {"Mo1": 0.69, "Mo2": 0.73, "Mo3": 0.56, "As1": -0.79, "As2": -0.81, "As3": -0.89, "As4": -0.89}, "mean_basin_volumes_Å3": {"Ti": 10.1, "Mo": 15.0, "As": 19.2}}, "ground_state": {"method": "r²SCAN", "program": "our DFT code", "energy_above_hull_meV_per_atom": 26, "magnetic_order": "none"}, "run_times": {"this_property": ["Our DFT code, r²SCAN single point with Bader charges (8 atoms, 660 k-points): 12 s on 16 vCPUs (AMD EPYC)."]}}